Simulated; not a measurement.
{"formula": "CoSbS", "space_group": "P2_13", "property": "surface energy and band edges", "of": {"face": "(2 1 0)", "termination": "Co, with Sb2S2 at 0.93 Å beneath it as cut"}, "method": {"name": "r²SCAN on a slab, with HSE06 for the band edges that are marked so", "program": "dft", "known_error": "In our tests on ten faces, ionisation energies were on average 0.4 eV off in HSE06 and 0.8 in r²SCAN, and up to 1.1 and 1.7 too low (MgO), and seven faces' affinities 0.3 and 0.4 eV off on average, and up to 0.9 and 1.2; the surface energy is untested."}, "notes": ["The slab has no spin, so any moment that Co would take up at the face is left out.", "The band edges are the crystal's own, and leave out the face's states in the gap.", "The cut parts a slightly buckled plane of atoms, and a face that ends in the whole plane can have very different values.", "The cut breaks 7.9 Co–Sb (2.51 Å), 5.3 Co–S (2.34 Å) and 2.6 Sb–S (2.51 Å) bonds per nm², for the two new faces together.", "The slab is bare and stoichiometric. A learned potential (PET-OMat) chose its cut and starting positions, from which r²SCAN relaxed it, with its middle held. A reconstruction may have been missed.", "The values leave out spin–orbit coupling.", "The remaining notes are on the crystal's structure and ground state.", "A real form can lie above another if it is made at high pressure or temperature. DFT can also misrank two forms, as r²SCAN puts rutile above anatase, and hcp Co above bcc."], "caution": "Some of these results are doubtful; see the notes after them.", "structure": {"cell": {"a": 5.832}, "sites": [["Co", "4a", 0.017, 0.017, 0.017], ["Sb", "4a", 0.3734, 0.3734, 0.3734], ["S", "4a", 0.6216, 0.6216, 0.6216]], "relaxed_in": "r²SCAN", "starting_structure": "a calculated one from the Materials Project", "slab": {"atoms": 72, "thickness_A": 15.6, "surface_cell": {"a": 5.83, "b": 13.04, "gamma": 90.0}}}, "values": {"surface_energy_J_per_m2": 1.03, "ionisation_energy_eV": 5.14, "electron_affinity_eV": 4.33, "ionisation_energy_hse06_eV": 5.45, "electron_affinity_hse06_eV": 4.04, "gap_at_face_eV": 0.5, "filled_surface_states_above_valence_top_eV": 0.13, "empty_surface_states_below_conduction_bottom_eV": 0.18, "tensile_surface_stress_averaged_over_directions_N_per_m": 0.0, "outer_atoms_move_out_from_slab_middle_A": {"Co": -1.28}}, "ground_state": {"method": "r²SCAN", "program": "dft", "energy_above_hull_meV_per_atom": 21, "magnetic_order": "none"}, "notes_on_the_results": {"notes": ["Relaxing forms new Co–Sb bonds of 2.38 Å in place of severed ones.", "It moves Co atoms by up to 1.4 Å, so the values are of a face that has rearranged, and may no longer end as it was cut.", "The band edges in HSE06 rest on its gap for the crystal, of 1.40 eV. If this gap lies between the filled and the empty d levels of Co, HSE06 may overstate it, since in pyrite it sets such levels over 1 eV farther apart than GW does (Zhang and Jiang, 2021, Front. Chem. 9, 747972).", "The remaining notes are on the crystal's structure and ground state.", "The crystal lies 21 meV per atom above another structure of this formula, a measured one (COD 9004094) in space group Pbca.", "Without spin–orbit coupling, a narrow gap in r²SCAN of a compound of Sb, Te, Hg or Tl can be too wide as well as too narrow."]}, "run_times": {"this_property": ["The learned potential PET-OMat, first guess at the structure, which DFT may not use (12 atoms): 12 s on 4 vCPUs (AMD EPYC).", "The learned potential PET-OMat, screening and relaxations of candidate slabs, 3 runs (at most 128 atoms): from 76 s (1 face) to 3.2 min (7 faces) on 16 vCPUs (AMD EPYC), summing to 5.8 min.", "r²SCAN relaxation in a fixed cell, 3 runs (cell with vacuum): from 58 s (24 atoms, 16 k-points, 5 steps) to 5.9 min (48 atoms, 8 k-points, 18 steps) on 4 vCPUs, summing to 9.8 min.", "r²SCAN relaxation in a fixed cell (36 atoms, 35 k-points, cell with vacuum, 5 steps): 3.5 min on 16 vCPUs (Intel Xeon).", "r²SCAN single point, 5 runs: from 22 s (12 atoms, 150 k-points) to 2.9 min (24 atoms, 25 k-points, cell with vacuum) on 4 vCPUs, summing to 8.3 min.", "r²SCAN single point (36 atoms, 70 k-points, cell with vacuum): 88 s on 16 vCPUs (AMD EPYC).", "r²SCAN relaxation in a fixed cell, 6 runs (cell with vacuum): from 26 s (36 atoms, 16 k-points, 4 steps) to 3.3 min (60 atoms, 35 k-points, 7 steps) on 16 vCPUs (AMD EPYC), summing to 8.9 min.", "r²SCAN single point, 10 runs (cell with vacuum): from 15 s (36 atoms, 12 k-points) to 3.5 min (60 atoms, 70 k-points) on 16 vCPUs (AMD EPYC), summing to 13 min.", "r²SCAN single point, 2 runs: 16 s (12 atoms, 180 k-points) and 17 s (24 atoms, 9 k-points, cell with vacuum) on 4 vCPUs (AMD EPYC).", "r²SCAN single point with band energies, 3 runs (cell with vacuum): from 52 s (36 atoms, 25 k-points, bands at 28 k-points) to 3.4 min (60 atoms, 70 k-points, bands at 22 k-points) on 16 vCPUs (AMD EPYC), summing to 6.5 min.", "r²SCAN single point with band energies (12 atoms, 5×5×5 k-mesh, bands at 1 k-point): 5 s on 4 vCPUs (AMD EPYC).", "HSE06 single point with band energies (12 atoms, 5×5×5 k-mesh, bands at 5 k-points): 44 s on 16 vCPUs (AMD EPYC).", "HSE06 single point, 4 runs (cell with vacuum): from 57 s (24 atoms, 9 k-points) to 2.9 min (48 atoms, 6 k-points) on 16 vCPUs (AMD EPYC), summing to 9.0 min.", "Together these used 14 vCPU-hours.", "These runs were for 4 cuts of its faces together."]}}